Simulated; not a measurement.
{"formula": "LiCuVO4", "space_group": "Imma", "property": "the electronic and static permittivities, Born charges and optical vibrations at Γ", "method": {"name": "the dielectric response, starting from the crystal as relaxed in r²SCAN0", "program": "our DFT code", "run_in": "r²SCAN, with HSE06's ε∞", "as_run": ["A magnet's response isn't set up here in r²SCAN0, so the crystal was relaxed again in r²SCAN. Its cell is then 1.7% larger, and its gap on the k-mesh is 0.86 eV."], "in_general": "Perturbation theory gives the electronic permittivity and, except in most magnets, the Born charges. Where it can't take the ground state's functional, another stands in. Harmonic vibrations give the ions' part. Against measurements, r²SCAN's electronic permittivity was typically 5% off (HSE06's 2%), at worst 31% high or 66% low, and the top frequency 3%. Across 120 crystals, r²SCAN's static permittivity was typically 4% off below 20, and 21% above. Our DFT code gives the electrons' response and force constants. A repeat uses VASP. Our own scripts take slopes where runs give only forces or Berry phases, impose symmetry and sum rules, find the modes, and apply Gonze and Lee's formulas.", "caveats": ["Our DFT code calculated the vibrations at Γ and the Born charges in r²SCAN, from the forces and the Berry phases with atoms moved, for the relaxed crystal, in its magnetic order. Perturbation theory here doesn't take that functional with spin, so the electronic permittivity is HSE06's, on the same structure. In our tests HSE06's electronic permittivity was 5% below the measured one in MnO, and 7 to 25% below PBEsol+U's in four oxides."]}, "notes": ["A magnet's response isn't set up here in r²SCAN0, so the crystal was relaxed again in r²SCAN. Its cell is then 1.7% larger, and its gap on the k-mesh is 0.86 eV.", "Our DFT code calculated the vibrations at Γ and the Born charges in r²SCAN, from the forces and the Berry phases with atoms moved, for the relaxed crystal, in its magnetic order. Perturbation theory here doesn't take that functional with spin, so the electronic permittivity is HSE06's, on the same structure. In our tests HSE06's electronic permittivity was 5% below the measured one in MnO, and 7 to 25% below PBEsol+U's in four oxides."], "structure": {"cell": {"a": 5.602, "b": 5.734, "c": 8.683}, "sites": [["Li", "4c", 0.25, 0.25, 0.25], ["Cu", "4a", 0, 0, 0], ["V", "4e", 0, 0.25, 0.6167], ["O", "8h", 0, 0.016, 0.7266], ["O", "8i", 0.2384, 0.25, -0.0019]], "relaxed_in": "r²SCAN0", "starting_structure": "a measured one from the Crystallography Open Database"}, "values": {"electronic_permittivity": "4.23 (in HSE06, on the structure from r²SCAN)", "static_permittivity": 11.9, "refractive_index": "2.056 (in HSE06, on the structure from r²SCAN)", "birefringence": "0.217 (in HSE06, on the structure from r²SCAN)", "lowest_optical_vibration_at_Γ_in_cm⁻¹": "107 (in r²SCAN)", "highest_vibration_at_Γ_without_the_longitudinal_shift_in_cm⁻¹": "888 (in r²SCAN)", "highest_vibration_at_Γ_with_the_longitudinal_shift_in_cm⁻¹": 965}, "notes_on_the_results": {"notes": ["Electronic permittivity ε∞, with the ions held: 4.73 along a, 4.11 along b and 3.84 along c, with a mean of 4.23. Well below the gap and above the vibrations, the mean gives a refractive index of 2.056, and the birefringence is 0.217.", "Born charges in e, as means over directions: Li +1.35 (principal values +0.89, +1.49 and +1.66), Cu +2.15 (principal values +1.27, +2.45 and +2.75), V +3.91 (principal values +3.31, +3.35 and +5.07), O1 −1.63 (principal values −2.98, −0.97 and −0.93), O2 −2.08 (principal values −3.96, −1.38 and −0.89).", "Static permittivity, with the ions free and the cell held: 11.1 along a, 9.84 along b and 14.6 along c, with a mean of 11.9. Of the 7.63 that the ions add to the mean, 1.84 comes from the vibration at 145 cm⁻¹ (kinetic energy 60% Cu, 21% O and 17% V), 1.29 from that at 629 cm⁻¹ (67% O and 32% V) and 1.18 from that at 327 cm⁻¹ (88% Li). The polar vibrations' mean frequency, weighted by what each adds and taken over inverse squares, is 234 cm⁻¹.", "Optical vibrations at Γ, without the longitudinal shift, run from 107 to 888 cm⁻¹, and number 39. The lowest one's kinetic energy is 97% Cu, and the highest one's 86% O and 14% V. With the field that a long polar wave brings, the highest frequency in any direction is 965 cm⁻¹, and that vibration's kinetic energy is 67% O and 32% V.", "For comparison, the crystal was relaxed again and calculated wholly in PBEsol, with a U of 7 eV on Cu and 2.4 eV on V. Its volume there is 0.1% larger. That gives a mean electronic permittivity of 5.00 and a static one of 13.1, with the lowest vibration at 102 cm⁻¹."]}, "run_times": {"this_calculation": ["Our DFT code, r²SCAN single point (14 atoms, 72 k-points, spin-polarised): 9 s on 4 vCPUs (AMD EPYC).", "Our DFT code, r²SCAN single point, 2 runs (14 atoms, spin-polarised): 7 s (384 k-points) and 7 s (300 k-points) on 16 vCPUs (AMD EPYC).", "Our DFT code, r²SCAN relaxation (14 atoms, 5×5×5 k-mesh, spin-polarised, 7 steps): 7 s on 16 vCPUs (AMD EPYC).", "Our DFT code, r²SCAN single point with band energies, 3 runs (14 atoms, 300 k-points, spin-polarised): from 7 s (bands at 11 k-points) to 11 s (bands at 155 k-points) on 16 vCPUs (AMD EPYC), summing to 25 s.", "Our DFT code, r²SCAN finite-difference Γ-point phonons with their ground state (14 atoms, 180 k-points, spin-polarised): 4.7 min on 16 vCPUs (AMD EPYC).", "Our DFT code, r²SCAN single point with Berry-phase polarisation, 16 runs (14 atoms, 7×7×7 k-mesh, spin-polarised): 28 to 79 s each on 16 vCPUs, summing to 14 min.", "Our DFT code, HSE06 single point (14 atoms, 72 k-points, spin-polarised): 20 s on 16 vCPUs (AMD EPYC).", "Our DFT code, HSE06 DFPT permittivity and Born charges with their ground state (14 atoms, 72 k-points, spin-polarised): 3.3 h on 32 vCPUs (Intel Xeon).", "Our DFT code, PBEsol+U single point, 5 runs (14 atoms, spin-polarised): from 4 s (48 k-points, light settings) to 14 s (300 k-points) on 4 vCPUs (AMD EPYC), summing to 37 s.", "Our DFT code, PBEsol+U search for the lowest filling of the orbitals, 2 runs (14 atoms, 16 k-points, spin-polarised, light settings): 2 to 5 s each on 4 vCPUs (AMD EPYC).", "Our DFT code, PBEsol+U relaxation (14 atoms, 72 k-points, spin-polarised, 6 steps): 12 s on 4 vCPUs (AMD EPYC).", "Our DFT code, PBEsol+U single point with band energies (14 atoms, 300 k-points, bands at 73 k-points, spin-polarised): 10 s on 16 vCPUs (AMD EPYC).", "Our DFT code, PBEsol+U single point with band energies (14 atoms, 300 k-points, bands at 15 k-points, spin-polarised): 15 s on 4 vCPUs (AMD EPYC).", "Our DFT code, PBEsol+U DFPT Γ-point phonons, permittivity and Born charges with their ground state (14 atoms, 5×5×5 k-mesh, 6×6×6 k-mesh for the field's response in a reduced basis, 8×8×8 k-mesh for the sum of the electric susceptibility, spin-polarised): 3.1 min on 16 vCPUs (AMD EPYC).", "Together these used 111 vCPU-hours."]}}